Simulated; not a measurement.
{"formula": "SrPb2O2Cl2", "space_group": "C2/m", "property": "effective masses", "method": {"name": "r²SCAN+rVV10 without spin–orbit coupling or phonons, as the bare bands' conductivity masses, averaged over each edge's carriers at 300 K", "program": "The DFT code and BoltzTraP2 26.3.1", "known_error": "We have no test on bands as narrow as its holes', whose masses depend strongly on the functional, and whose real carriers often hop as small polarons, while in our tests the electrons' masses of 12 semiconductors were 8% off HSE06's."}, "notes": ["The layers lie in the ab plane.", "A carrier's mass is the harmonic mean over directions.", "The distance to the next band is the least at one k-point, among the states within 0.1 eV of the edge.", "Spin–orbit coupling on its heavy atoms can change the masses markedly.", "Coordinates of k are in the reciprocal axes of the conventional cell.", "The remaining notes are on the crystal's structure and ground state.", "The gap in r²SCAN+rVV10 is typically 20 to 30% too narrow, by our tests.", "With spin–orbit coupling a gap in r²SCAN+rVV10 is usually too narrow, so it needn't be nearer the real one than the gap without."], "values": {"electron_mass_mₑ": 0.61, "electron_masses_by_direction_mₑ": {"at 8° from a": 0.51, "along b": 0.55, "at 8° from the normal to the ab plane": 0.91}, "electron_mass_within_layers_mₑ": 0.53, "electron_density_of_states_mass_mₑ": 0.95, "effective_density_of_conduction_states_at_300_K_per_cm3": 2.3e+19, "conduction_bottom_at": "near k = (1.01, 0, −0.33)", "distance_to_the_next_conduction_band_eV": 0.23, "hole_mass_mₑ": 3.2, "hole_masses_by_direction_mₑ": {"at 11° from the normal to the ab plane": 1.4, "along b": 8.3, "at 11° from a": 8.7}, "hole_mass_within_layers_mₑ": 7.8, "hole_density_of_states_mass_mₑ": 5.2, "effective_density_of_valence_states_at_300_K_per_cm3": 3e+20, "valence_top_at": "Γ", "distance_to_the_next_valence_band_eV": 0.62}, "structure": {"cell": {"a": 13.445, "b": 3.88, "c": 8.109, "beta": 127.95}, "sites": [["Sr", "2a", 0, 0, 0], ["Pb", "4i", 0.1729, 0, 0.7656], ["O", "4i", 0.2051, 0, 0.075], ["Cl", "4i", 0.4307, 0, 0.6851]], "relaxed_in": "r²SCAN+rVV10", "starting_structure": "a calculated one, made by putting other elements into a structure from the Materials Project or the Crystallography Open Database and relaxing it with the learned potential PET-OMat"}, "ground_state": {"method": "r²SCAN+rVV10", "program": "dft", "energy_above_hull_meV_per_atom": 37, "magnetic_order": "none"}, "run_times": {"this_property": ["r²SCAN+rVV10 single point with band energies (7 atoms, 60 k-points, bands at 104 k-points): 12 s on 4 vCPUs (Intel Xeon).", "r²SCAN+rVV10 single point with band energies, 4 runs (7 atoms, 60 k-points): from 8 s (bands at 289 k-points) to 10 s (bands at 320 k-points) on 16 vCPUs (Intel Xeon), summing to 36 s.", "BoltzTraP2, band interpolation and Boltzmann transport (7 atoms, 3 bands, 612 irreducible k-points): 8 s on 4 vCPUs (AMD EPYC).", "Together these used 11 vCPU-minutes."]}}